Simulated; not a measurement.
{"formula": "BaMoRuP2", "space_group": "I-4m2", "property": "electric field gradients and quadrupole couplings", "method": {"name": "r²SCAN", "program": "dft", "known_error": "In our tests on 74 crystals, none a known magnet or with a U, 83 quadrupole couplings lay typically 10% from the measured ones, but small ones can be far off, and in four salts with nearly degenerate d orbitals Fe's Mössbauer splittings were mostly 1.6 to 3 times too large."}, "notes": ["The gradients are for atoms at rest. Vzz is the tensor's principal value of largest size. A coupling is the size of eQVzz/h, for the isotope's tabulated quadrupole moment Q (Stone, IAEA, INDC(NDS)-0833, 2021).", "The gradients are those of the magnetic state, whose order, uneven filling of the orbitals or slight distortion can give a site a gradient or an asymmetry that the structure's symmetry forbids. Where it makes a site's atoms differ, the largest is given. An NQR line leaves out the hyperfine field of that order, which would split it.", "The remaining notes are on the crystal's structure and ground state.", "r²SCAN can give a metal moments that are too large, or that the real one lacks, and can choose the wrong order."], "caution": "Some of these results are doubtful; see the notes after them.", "values": {"sites": {"Ba": {"Vzz_1e21_V_per_m2": -11.5, "asymmetry": 0.0, "Vzz_axis": "along c", "isotope": "137Ba", "quadrupole_coupling_size_MHz": 65.8, "highest_NQR_line_MHz": 32.9}, "Mo": {"Vzz_1e21_V_per_m2": 10.0, "asymmetry": 0.0, "isotope": "95Mo", "quadrupole_coupling_size_MHz": 5.34, "highest_NQR_line_MHz": 1.6}, "Ru": {"Vzz_1e21_V_per_m2": 7.44, "asymmetry": 0.0, "isotope": "101Ru", "quadrupole_coupling_size_MHz": 82.8, "highest_NQR_line_MHz": 24.8}, "P": {"Vzz_1e21_V_per_m2": 2.65, "asymmetry": 0.7}}}, "structure": {"cell": {"a": 4.044, "c": 12.646}, "sites": [["Ba", "2a", 0, 0, 0], ["Mo", "2c", 0, 0.5, 0.25], ["Ru", "2d", 0, 0.5, 0.75], ["P", "4e", 0, 0, 0.3489]], "relaxed_in": "r²SCAN", "starting_structure": "a calculated one from the Alexandria database"}, "ground_state": {"method": "r²SCAN", "program": "dft", "energy_above_hull_meV_per_atom": 91, "magnetic_order": "antiferromagnetic", "kind_of_order_is_decided_in_this_method": false}, "notes_on_the_results": {"notes": ["At Mo, Ru and P, a coarser mesh of k-points may change the gradient by up to a quarter, or by 0.04 × 10²¹ V/m² where it is small.", "The remaining notes are on the crystal's structure and ground state.", "The magnetic order is undecided, since the lowest states are too close to rank with confidence."]}, "run_times": {"this_property": ["r²SCAN single point with electric field gradients, 2 runs (10 atoms, spin-polarised): 43 s (968 k-points) and 98 s (1,960 k-points) on 16 vCPUs (Intel Xeon)."]}}